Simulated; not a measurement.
{"formula": "C15H14ClN5O4", "space_group": "C2/c", "property": "Bader charges", "method": {"name": "r²SCAN+rVV10, with Bader's analysis of the density", "program": "our DFT code", "known_error": "In our tests on over 100 crystals, our DFT code's and VASP's mean charges of an element differed by 0.01 e in the median, and by about 0.3 e at most, in perchlorates, where our DFT code's match a calculation with all the electrons."}, "notes": ["Sites are numbered by element in the order of the structure's list, and are given only where an element's atoms differ by 0.05 e or more.", "A Bader charge is not an oxidation state: in a salt it's usually smaller, and in an alloy it also counts how the atoms share the space.", "Our own script averages the atoms' charges, and gives any maximum of the density on a bond between two like atoms of a non-metal or metalloid to those atoms.", "The remaining notes are on the crystal's structure and ground state.", "In a crystal of molecules, the gap in r²SCAN+rVV10 was typically 35 to 45% narrower than by G₀W₀ in our tests."], "structure": {"cell": {"a": 10.505, "b": 19.298, "c": 7.609, "beta": 108.02}, "sites": [["C", "4e", 0, 0.2192, 0.25], ["C", "8f", 0.0939, 0.112, 0.1941], ["C", "8f", 0.0938, 0.1841, 0.1907], ["C", "8f", 0.1559, 0.105, 0.6891], ["C", "8f", 0.1528, 0.4134, 0.4102], ["C", "8f", 0.1759, 0.4838, 0.4076], ["C", "8f", 0.2129, 0.006, 0.1421], ["C", "8f", 0.239, 0.3676, 0.3616], ["H", "4e", 0, 0.0237, 0.25], ["H", "4e", 0, 0.2754, 0.25], ["H", "8f", 0.069, 0.3942, 0.4508], ["H", "8f", 0.0883, 0.1392, 0.7297], ["H", "8f", 0.1116, 0.4785, 0.9439], ["H", "8f", 0.1682, 0.2109, 0.1447], ["H", "8f", 0.2263, 0.312, 0.3645], ["H", "8f", 0.2585, 0.1071, 0.1138], ["O", "8f", 0.0794, 0.3517, 0.9008], ["O", "8f", 0.0887, 0.2656, 0.6838], ["N", "4e", 0, 0.0776, 0.25], ["N", "8f", 0.1305, 0.0371, 0.6904], ["N", "8f", 0.1882, 0.0766, 0.1421], ["Cl", "4e", 0, 0.6921, 0.25]], "relaxed_in": "r²SCAN+rVV10", "starting_structure": "a measured one from the Crystallography Open Database"}, "values": {"mean_charges_e": {"C": 0.34, "H": 0.18, "O": -1.06, "N": -1.34, "Cl": 3.3}, "charges_of_unlike_sites_e": {"C1": 0.01, "C2": 1.01, "C3": 0.04, "C4": 0.54, "C5": -0.04, "C6": -0.02, "C7": 1.03, "C8": -0.02, "H1": 0.56, "H2": 0.08, "H3": 0.1, "H4": 0.07, "H5": 0.08, "H6": 0.1, "H7": 0.08, "H8": 0.5}, "mean_basin_volumes_Å3": {"C": 9.7, "H": 5.6, "O": 17.3, "N": 13.2, "Cl": 5.5}}, "ground_state": {"method": "r²SCAN+rVV10", "program": "our DFT code", "energy_above_hull_meV_per_atom": 416, "magnetic_order": "none"}, "notes_on_the_results": {"notes": ["The remaining notes are on the crystal's structure and ground state.", "Its volume ends 6% smaller than in the measured structure from which it began. The calculation leaves out thermal and zero-point expansion."]}, "run_times": {"this_property": ["Our DFT code, r²SCAN+rVV10 single point with Bader charges (78 atoms, 48 k-points): 46 s on 16 vCPUs (Intel Xeon)."]}}